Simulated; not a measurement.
{"formula": "Ga2TiO5", "space_group": "P2_1", "property": "electronic permittivity and Born charges", "method": {"name": "HSE06 perturbation theory, with the ions held, on the structure from r²SCAN", "program": "dft", "known_error": "In our tests of HSE06 on 19 crystals without moments, the electronic permittivity was typically 2% from the measured one, and at worst 35% too low."}, "notes": ["The indices and the reflectance, at normal incidence, hold well below the gap and above the vibrations, and the polarisability is by Clausius and Mossotti's relation. A single permittivity is a mean over directions, and the single index and the reflectance follow from the mean electronic permittivity. The principal indices are listed lowest first, and the birefringence is their spread.", "Tensors have x along a and y in the plane of a and b, and a Born tensor is that of the atom at its site's listed position, with a row for each direction of the field. An element's sites are numbered in the structure's order.", "The structure's stability wasn't tested in HSE06.", "The remaining notes are on the crystal's structure and ground state.", "In a wide-gap oxide of Ti, V, Nb, Ta, Mo or W, the gap in r²SCAN is typically 0 to 15% below the measured edge of absorption, by our tests."], "structure": {"cell": {"a": 5.217, "b": 9.892, "c": 7.319, "beta": 110.52}, "sites": [["Ga", "2a", 0.1212, 0, 0.4047], ["Ga", "2a", 0.223, 0.3113, 0.9298], ["Ga", "2a", 0.223, 0.6852, 0.9313], ["Ga", "2a", 0.2285, 0.6831, 0.4321], ["Ti", "2a", 0.1407, 0.9992, 0.9091], ["Ti", "2a", 0.2408, 0.3109, 0.4349], ["O", "2a", 0.0151, 0.4988, 0.3729], ["O", "2a", 0.0124, 0.5014, 0.8841], ["O", "2a", 0.1115, 0.683, 0.1555], ["O", "2a", 0.1316, 0.3336, 0.6558], ["O", "2a", 0.1237, 0.3224, 0.1577], ["O", "2a", 0.1131, 0.6744, 0.6511], ["O", "2a", 0.3988, 0.1346, 0.4788], ["O", "2a", 0.4067, 0.1308, 0.9737], ["O", "2a", 0.4027, 0.8662, 0.972], ["O", "2a", 0.4024, 0.865, 0.4802]], "relaxed_in": "r²SCAN", "starting_structure": "a calculated one from the Materials Project"}, "values": {"electronic_permittivity": 4.02, "refractive_index": 2.01, "principal_refractive_indices": [1.991, 2.01, 2.016], "birefringence": 0.025, "reflectance_below_the_gap": 0.112, "electronic_polarisability_Å3_per_formula_unit": 10.6, "electronic_permittivity_tensor": [[4.05, 0, 0.03], [0, 4.04, 0], [0.03, 0, 3.98]], "born_charges_e": [{"site": "Ga1", "mean": 3.59, "tensor": [[3.24, -0.14, -0.14], [0.19, 4.0, 0], [-0.3, -0.3, 3.52]]}, {"site": "Ga2", "mean": 3.61, "tensor": [[3.49, 0.04, -0.12], [0.1, 3.62, 0.17], [-0.2, 0.24, 3.72]]}, {"site": "Ga3", "mean": 3.44, "tensor": [[3.4, 0.01, 0.12], [-0.02, 3.58, -0.2], [0.16, -0.41, 3.32]]}, {"site": "Ga4", "mean": 3.23, "tensor": [[3.59, 0.37, 0.13], [0.41, 2.97, 0.33], [0.13, 0.51, 3.14]]}, {"site": "Ti1", "mean": 4.75, "tensor": [[4.55, 0.05, 0.15], [0, 5.36, 0.13], [0.26, 0.3, 4.33]]}, {"site": "Ti2", "mean": 4.74, "tensor": [[5.1, -0.27, 0.12], [-0.07, 4.28, -0.2], [0.18, -0.36, 4.86]]}, {"site": "O1", "mean": -2.38, "tensor": [[-1.49, 0.23, 0.07], [0.17, -2.49, 0.03], [0.1, 0.11, -3.15]]}, {"site": "O2", "mean": -2.4, "tensor": [[-2.12, 0.04, 0.95], [-0.02, -2.19, 0.08], [0.92, 0.05, -2.88]]}, {"site": "O3", "mean": -2.22, "tensor": [[-2.01, -0.26, 0.08], [-0.18, -2.12, -0.03], [0.18, -0.07, -2.53]]}, {"site": "O4", "mean": -2.46, "tensor": [[-2.41, 0.27, 0.99], [0.06, -1.83, -0.09], [0.97, -0.08, -3.15]]}, {"site": "O5", "mean": -2.42, "tensor": [[-1.73, 0.27, 0.08], [0.14, -2.02, 0.17], [0.1, 0.18, -3.49]]}, {"site": "O6", "mean": -2.21, "tensor": [[-2.22, 0.11, 0.23], [0.13, -1.97, 0.01], [0.16, -0.01, -2.44]]}, {"site": "O7", "mean": -2.14, "tensor": [[-2.26, 0.35, -0.44], [0.1, -2.88, 0.09], [-0.5, 0.23, -1.27]]}, {"site": "O8", "mean": -2.41, "tensor": [[-2.81, -1.06, -0.66], [-1.14, -3.09, -0.46], [-0.66, -0.47, -1.32]]}, {"site": "O9", "mean": -2.39, "tensor": [[-2.71, 0.97, -0.61], [1.13, -3.12, 0.45], [-0.68, 0.39, -1.34]]}, {"site": "O10", "mean": -2.34, "tensor": [[-3.58, 0.45, -0.94], [0.74, -2.11, 0.25], [-0.82, 0.15, -1.32]]}]}, "ground_state": {"method": "r²SCAN", "program": "dft", "energy_above_hull_meV_per_atom": 40, "magnetic_order": "none"}, "run_times": {"this_property": ["HSE06 single point (32 atoms, 8 k-points): 27 s on 16 vCPUs (Intel Xeon).", "HSE06 DFPT permittivity and Born charges with their ground state (32 atoms, 8 k-points, further k-points of its own for the field's response): 3.6 min on 16 vCPUs (Intel Xeon).", "Together these used 66 vCPU-minutes."]}}